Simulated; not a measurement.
{"formula": "TiCo2", "space_group": "Fd-3m", "property": "dilute substitutional solute", "of": {"solute": "Ni"}, "method": {"name": "r²SCAN supercell, relaxed in a fixed cell and corrected for its strain", "program": "dft", "known_error": "In pure non-magnetic metals, plain r²SCAN missed 22 measured heats of solution by 0.13 eV on average and up to 0.5, 32 changes of volume by 0.6 Å³ and up to 3.8, with transition metals' the worst, and 18 bindings with a vacancy by 0.07 eV and up to 0.2, and all three heats at saturation were 0.3 to 0.7 eV too high; no compound was checked; no magnet was checked in this functional."}, "notes": ["The remaining notes are on the crystal's structure and ground state.", "r²SCAN puts the magnetic metals Cr, Fe and Co too low in energy beside many of their compounds, so one that has been made can seem unstable, most of all where that element is among its competing phases.", "r²SCAN can give a metal moments that are too large, or that the real one lacks, and can choose the wrong order."], "structure": {"origin_choice": 2, "cell": {"a": 6.688}, "sites": [["Ti", "8a", 0.125, 0.125, 0.125], ["Co", "16d", 0.5, 0.5, 0.5]], "relaxed_in": "r²SCAN", "starting_structure": "a measured one from the Crystallography Open Database"}, "values": {"replaces": "Ti", "heat_of_solution_from_its_element_eV": -0.33, "chemical_potential_of_the_replaced_atom_for_that_heat_from_its_element_eV": -0.82, "heat_of_solution_at_saturation_eV": 0.01, "change_of_volume_Å3_per_solute_atom": -4.1, "solute_moment_μB": 0.3}, "ground_state": {"method": "r²SCAN", "program": "dft", "energy_above_hull_meV_per_atom": 48, "magnetic_order": "ferrimagnetic"}, "notes_on_the_results": {"notes": ["One atom of Ni took the place of one of Ti or Co in a ferrimagnetic supercell of 48 atoms that repeats every 9.5 Å, and the atoms were relaxed in the fixed cell. Each of two unlike sites was calculated.", "Its heat of solution on Ti is −0.33 eV, counted from ferromagnetic fcc Ni (space group Fm-3m), so dissolving it gives off heat. By these energies the host lies above a mixture of other phases, and so can't grow in equilibrium. The conditions that those would set stand in for its growth, with a chemical potential, counted from the element at 0 K, of −0.82 eV for Ti. The heat would be −0.06 eV on Co. At saturation the heat on Ti is 0.01 eV, with chemical potentials, counted from the elements at 0 K, of −0.35 eV for Ni and −0.82 eV for Ti, in equilibrium with elemental Co, solid TiCo from the Materials Project and solid TiNi₃ from the Materials Project. With little or no cost even then, it may dissolve far beyond the dilute limit, or form a compound that isn't listed. The host lies 48 meV per atom above its competing phases of other formulas, and is taken as level with them for the chemical potentials, which is a convention: setting them by the host and some of those phases could move a heat by many times that much.", "With the Ni on Ti, relaxing moves the nearest atoms: 12 Co by under 0.01 Å; 4 Ti by 0.21 Å inwards. The Ni stays on the site, and as nearest neighbours has 4 Ti at 2.68 Å and 12 Co at 2.77 Å. By the cell's stress and the host's bulk modulus, each atom of Ni would shrink the crystal by 4.1 Å³, or 33% of a mean atom's volume. For the fixed cell's strain, 0.01 eV has been taken off its energy there. The Ni has a moment of 0.29 μB, along the host's. It changes the crystal's net moment by +1.69 μB.", "On Co the Ni would change the volume by −0.7 Å³, has next to no moment, and has 6 Co at 2.37 Å and 6 Ti at 2.75 Å.", "No site between the atoms was calculated. Each cell was relaxed again after the Ni had been pushed 0.3 Å off its place, so that no symmetry could hold it. That gained no more than 0.02 eV. A lower form may still have been missed. Zero-point motion and the entropy of vibrations are left out."]}, "run_times": {"this_property": ["Choice of a supercell: 3 s on 16 vCPUs (Intel Xeon).", "r²SCAN single point, 3 runs (6 atoms, 12×12×12 k-mesh, spin-polarised): 12 to 15 s each on 4 vCPUs (AMD EPYC), summing to 40 s.", "r²SCAN single point, 6 runs (48 atoms, spin-polarised): from 23 s (3×3×3 k-mesh) to 1.9 min (6×6×6 k-mesh) on 16 vCPUs, summing to 4.9 min.", "r²SCAN relaxation in a fixed cell, 6 runs (48 atoms, 3×3×3 k-mesh, spin-polarised): from 31 s (4 steps) to 2.5 min (6 steps) on 16 vCPUs (AMD EPYC), summing to 6.7 min.", "Together these used 3.2 vCPU-hours.", "Its runs, timed or not, include those on the perfect crystal, but not any shared ones behind its elements' energies and its competing phases."]}}